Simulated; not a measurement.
{"formula": "Lu2MgGe2", "space_group": "P4/mbm", "property": "Seebeck coefficient against doping and temperature", "of": {"carriers": "electrons"}, "method": {"name": "Boltzmann equation at a constant relaxation time, on HSE06's bands with spin–orbit coupling, as our own script fitted them to its levels and r²SCAN's", "program": "The DFT code and BoltzTraP2 26.3.1", "known_error": "In our tests on five undoped semimetals at 300 K, it had the wrong sign in two, and missed the measured coefficients by 8 to 79 μV/K, while it gave another, Fe₂VAl, a false gap of about 1 eV. In later tests with the DFT code on ScAs and WSi₂, whose bands overlap by over 1 eV, it had the right signs, and missed their small coefficients by up to 7 μV/K. Our only test on a doped crystal whose bands overlap by over 0.1 eV in r²SCAN was Cu₃SbSe₄, which is really a semiconductor, and there it missed measured coefficients by up to 370 μV/K."}, "notes": ["Each mass is that of one parabolic band with as many electrons and the same conductivity or Seebeck coefficient. Those are of the electrons alone, and count the undoped crystal's own among them.", "The values without an axis are for grains of all orientations side by side.", "While one sign of carrier conducts, the coefficient depends on how the relaxation time changes with energy, and not on its length. The second set of values has scattering in proportion to the density of states, which in doped crystals missed measurements by more, nearly always falling short, and sometimes had the wrong sign. Among undoped semimetals it had the measured sign in CoSi, NbP, NbAs, TaAs and ScAs, but on r²SCAN's bands not in Fe₂VAl.", "Doping only moves the Fermi level in the static crystal's bands, which is crude at 10²¹ per cm³. Phonon drag and polarons are left out, and whether the crystal can be so doped or so heated isn't calculated."], "caution": "Some of these results are doubtful; see the notes after them.", "values": {"net_doping_per_cm3": [1e+18, 1e+19, 1e+20, 1e+21], "seebeck_coefficient_microvolt_per_K": {"300 K": [3, 3, 4, 3], "600 K": [6, 6, 6, 5], "900 K": [7, 7, 7, 7]}, "seebeck_coefficient_with_scattering_by_density_of_states_microvolt_per_K": {"300 K": [9, 9, 9, 4], "600 K": [11, 11, 11, 9], "900 K": [10, 10, 10, 10]}, "seebeck_coefficient_by_axis_microvolt_per_K": {"a": {"300 K": [6, 6, 6, 6], "600 K": [11, 11, 11, 10], "900 K": [15, 15, 15, 14]}, "c": {"300 K": [1, 1, 1, 0], "600 K": [0, 0, 0, 0], "900 K": [-2, -2, -2, -1]}}, "conductivity_over_relaxation_time_1e18_per_ohm_m_s": {"300 K": [190, 190, 190, 180], "600 K": [190, 190, 190, 180], "900 K": [190, 190, 190, 180]}, "conductivity_over_relaxation_time_by_axis_1e18_per_ohm_m_s": {"a": {"300 K": [150, 150, 150, 140], "600 K": [150, 150, 150, 140], "900 K": [150, 150, 150, 140]}, "c": {"300 K": [280, 280, 270, 270], "600 K": [270, 270, 270, 270], "900 K": [270, 270, 270, 270]}}, "undoped_seebeck_coefficient_microvolt_per_K": {"300 K": 3, "600 K": 6, "900 K": 7}, "undoped_seebeck_coefficient_with_scattering_by_density_of_states_microvolt_per_K": {"300 K": 9, "600 K": 11, "900 K": 10}, "undoped_seebeck_coefficient_by_axis_microvolt_per_K": {"a": {"300 K": 6, "600 K": 11, "900 K": 15}, "c": {"300 K": 1, "600 K": 0, "900 K": -2}}, "undoped_conductivity_over_relaxation_time_1e18_per_ohm_m_s": {"300 K": 190, "600 K": 190, "900 K": 190}, "undoped_conductivity_over_relaxation_time_by_axis_1e18_per_ohm_m_s": {"a": {"300 K": 150, "600 K": 150, "900 K": 150}, "c": {"300 K": 280, "600 K": 270, "900 K": 270}}, "undoped_carriers_of_each_sign_per_cm3": {"300 K": 1.1e+21, "600 K": 1.1e+21, "900 K": 1.2e+21}, "fermi_level_above_the_conduction_band_bottom_eV": {"300 K": [0.56, 0.56, 0.57, 0.66], "600 K": [0.56, 0.56, 0.57, 0.66], "900 K": [0.56, 0.56, 0.57, 0.66]}, "conductivity_mass_in_electron_masses": {"300 K": [0.34, 0.34, 0.35, 0.45], "600 K": [0.35, 0.36, 0.36, 0.46], "900 K": [0.38, 0.38, 0.39, 0.47]}, "seebeck_mass_in_electron_masses": {"300 K": [0.48, 0.48, 0.47, 0.5], "600 K": [0.54, 0.54, 0.53, 0.54], "900 K": [0.58, 0.58, 0.58, 0.57]}, "overlap_of_these_bands_eV": 1.14}, "structure": {"cell": {"a": 7.101, "c": 4.137}, "sites": [["Lu", "4g", 0.1773, 0.6773, 0], ["Mg", "2b", 0, 0, 0.5], ["Ge", "4h", 0.3753, 0.8753, 0.5]], "relaxed_in": "r²SCAN", "starting_structure": "a calculated one from the Materials Project"}, "ground_state": {"method": "r²SCAN", "program": "dft", "energy_above_hull_meV_per_atom": 0, "magnetic_order": "none"}, "notes_on_the_results": {"notes": ["The bands are r²SCAN's, corrected by a fit to HSE06's own levels at 49 k-points. Near the edges the fit misses a point that is left out of it by about 4 meV, on average.", "The bands have an overlap of 1.14 eV, against an overlap of 1.00 eV in r²SCAN with spin–orbit coupling. A narrow gap or an overlap can change much with the method, and these results with it. HSE06 was made self-consistent on a thin k-mesh, which can widen a narrow gap by about 0.05 eV.", "Within 0.3 eV of their bottom, the conduction bands have minima at a point near k = (0.47, 0, 0) (4 valleys) and at a point near k = (0.33, 0.33, 0) (4 valleys, 0.22 eV higher). Here k is in the reciprocal axes of the conventional cell. Valleys with a barrier of under 15 meV between them count as one.", "BoltzTraP2 interpolated the bands from 651 k-points that symmetry leaves distinct, and misses further points in and around the overlap by about 7 meV.", "If the real crystal has a gap, even HSE06 may leave it too narrow or closed, since the structure was relaxed without one, which can move the bonds that set it.", "The undoped crystal's own electrons and holes change the coefficient by 10 μV/K or more up to 10²¹ per cm³ at 300 K, up to 10²¹ at 600 K and up to 10²¹ at 900 K, and the second set's often at heavier doping and lower temperature too. Those values, of which some even have their sign reversed, hang on the overlap, and on giving electrons and holes the same relaxation time.", "The undoped values hang on the overlap, and the coefficient above all on the assumption that electrons and holes have the same relaxation time.", "No doping that was calculated gives the coefficient the carriers' own sign, so they have no power factor."]}, "run_times": {"this_property": ["r²SCAN+SOC single point with band energies, 14 runs (10 atoms, 224 k-points): from 13 s (bands at 7 k-points) to 43 s (bands at 66 k-points) on 16 vCPUs, summing to 6.5 min.", "Gaussian-process model of a hybrid's correction to the bands, 4 runs: 2 s each on 4 vCPUs (Intel Xeon), summing to 8 s.", "HSE06+SOC single point with band energies, 3 runs (10 atoms, 16 k-points, light settings): from 94 s (bands at 12 k-points) to 2.1 min (bands at 18 k-points) on 16 vCPUs, summing to 5.5 min.", "BoltzTraP2, band interpolation and Boltzmann transport (10 atoms, 10 bands, 651 irreducible k-points): 12 s on 4 vCPUs (Intel Xeon).", "BoltzTraP2, band interpolation and search for valleys (10 atoms, 10 bands, 651 irreducible k-points): 11 s on 4 vCPUs (Intel Xeon).", "Together these used 3.2 vCPU-hours."]}}